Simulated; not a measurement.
{"formula": "Ag2MgGeS4", "space_group": "I-4", "property": "point defect", "of": {"defect": "S vacancy"}, "method": {"name": "HSE06 supercell at one k-point, with the atoms held where r²SCAN left them after a search in PBEsol, and corrected for its size", "program": "VASP 6.6.1, with our DFT code for the band gap and the permittivities, and pydefect 0.10.1 for the correction", "known_error": "Seven anion vacancies' levels were 0.5 eV from measured ones on average."}, "notes": ["Charges from +2 to 0 were calculated, in a supercell of 48 atoms whose images lie 10.6 Å apart. There, at one mean-value k-point, away from Γ, VASP relaxed seven defect structures with PBEsol, and then, with r²SCAN, the best at each charge that the defect held. A relaxation stops, often at its first step in the second functional, once it is predicted to gain under 4 meV more in the first or 8 meV in the second, and that gain is counted. One that runs out of steps may have up to 50 meV left. The size correction (after Kumagai and Oba) uses a static permittivity of 7.9 to 8.3 by axis.", "The remaining notes are on the crystal's structure and ground state.", "r²SCAN puts Cu's and Ag's filled d levels too high, so such a compound's gap is typically 0.6 to 1.1 eV too narrow, and can close."], "caution": "Some of these results are doubtful; see the notes after them.", "values": {"host_band_gap_eV": 2.43, "stable_charges": [2, 0], "further_charges_may_be_stable": true, "transition_levels": [{"charges": "+2/0", "above_valence_band_eV": 0.76, "below_conduction_band_eV": 1.67}]}, "structure": {"cell": {"a": 5.754, "c": 10.812}, "sites": [["Ag", "2a", 0, 0, 0], ["Ag", "2c", 0, 0.5, 0.25], ["Mg", "2b", 0, 0, 0.5], ["Ge", "2d", 0, 0.5, 0.75], ["S", "8g", 0.217, 0.2689, 0.6314]], "relaxed_in": "r²SCAN", "starting_structure": "a calculated one, made by putting other elements into a structure from the Materials Project or the Crystallography Open Database and relaxing it with the learned potential PET-OMat"}, "ground_state": {"method": "r²SCAN", "program": "our DFT code", "energy_above_hull_meV_per_atom": 3, "magnetic_order": "none"}, "notes_on_the_results": {"notes": ["VASP then ran HSE06 on three of the defect's structures and on the perfect cell, with the atoms held. Those are the states that were stable in r²SCAN or might become so, and the hybrid hasn't tested any other charge. The valence-band top is the perfect cell's highest level, moved by r²SCAN's step from its k-point to the true top, and the gap of 2.4 eV is HSE06's by our DFT code.", "As the Fermi level rises through the gap, the defect's charge goes from +2 to 0. (+2/0) lies 0.76 eV above the valence-band top and 1.67 eV below the conduction-band bottom. It takes more than one electron at once (negative U), and there the charge +1 lies 0.29 eV higher. No negative state was found to be stable in the gap.", "Counting from the valence-band top, the study from r²SCAN's energies, in the same gap, has (+2/0) at 0.73 eV.", "At a charge of +2, its nearest Ge (at first 2.23 Å away) moves about 0.85 Å outwards, its nearest Mg (at first 2.44 Å away) moves about 0.8 Å outwards, and its 2 nearest Ag (at first 2.54 to 2.59 Å away) move about 0.7 Å outwards. At a charge of 0, its nearest Ge (at first 2.23 Å away) moves about 0.5 Å inwards, its nearest Mg (at first 2.44 Å away) moves about 0.15 Å inwards, and its 2 nearest Ag (at first 2.54 to 2.59 Å away) move about 0.55 Å outwards.", "No run was made at a negative charge, since the search stops where PBEsol shows no level of the defect's own for more electrons, so such a state isn't ruled out.", "HSE06 often makes so wide a gap too narrow, by a few tenths of an eV or, in the widest, by over 2 eV, so levels may lie further from one edge or both than is given, and one just inside the true gap may be missed."]}, "run_times": {"this_property": ["Our DFT code, r²SCAN single point (8 atoms, 4×4×4 k-mesh): 7 s on 4 vCPUs (AMD EPYC).", "Our DFT code, HSE06 single point with band energies (8 atoms, 4×4×4 k-mesh, bands at 1 k-point): 36 s on 16 vCPUs (AMD EPYC).", "Our DFT code, r²SCAN single point with band energies (8 atoms, 5×5×5 k-mesh, bands at 4 k-points): 7 s on 4 vCPUs (AMD EPYC).", "Our DFT code, r²SCAN DFPT Γ-point phonons, permittivity and Born charges with their ground state (8 atoms, 75 k-points, further k-points of its own for the field's response): 33 s on 16 vCPUs (AMD EPYC).", "pydefect, finite-size charge corrections, 8 runs: 2 to 3 s each on 4 vCPUs, summing to 18 s.", "Its runs, timed or not, include those on the perfect crystal, and the semilocal search for the defect's structures."]}}